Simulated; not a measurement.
{"formula": "SrCu4P2", "space_group": "R-3m", "property": "Bader charges", "method": {"name": "r²SCAN, with Bader's analysis of the density", "program": "our DFT code", "known_error": "In our tests on over 100 crystals, our DFT code's and VASP's mean charges of an element differed by 0.01 e in the median, and by about 0.3 e at most, in perchlorates, where our DFT code's match a calculation with all the electrons."}, "notes": ["Sites are numbered by element in the order of the structure's list, and are given only where an element's atoms differ by 0.05 e or more.", "A Bader charge is not an oxidation state: in a salt it's usually smaller, and in an alloy it also counts how the atoms share the space.", "Our own script averages the atoms' charges, and gives any maximum of the density on a bond between two like atoms of a non-metal or metalloid to those atoms.", "Electrons between the atoms, as in an electride, count as an atom's unless the density has a maximum there."], "caution": "The crystal's structure or ground state is in some doubt; see the notes after the results.", "structure": {"cell": {"a": 4.034, "c": 23.288}, "sites": [["Sr", "3a", 0, 0, 0], ["Cu", "6c", 0, 0, 0.1448], ["Cu", "6c", 0, 0, 0.4352], ["P", "6c", 0, 0, 0.245]], "relaxed_in": "r²SCAN", "starting_structure": "a calculated one, made by putting other elements into a structure from the Materials Project or the Crystallography Open Database and relaxing it with the learned potential PET-OMat"}, "values": {"mean_charges_e": {"Sr": 1.39, "Cu": 0.16, "P": -1.02}, "charges_of_unlike_sites_e": {"Cu1": 0.23, "Cu2": 0.09}, "mean_basin_volumes_Å3": {"Sr": 18.2, "Cu": 12.4, "P": 20.8}}, "ground_state": {"method": "r²SCAN", "program": "our DFT code", "energy_above_hull_meV_per_atom": 12, "magnetic_order": "none"}, "notes_on_the_results": {"notes": ["The remaining notes are on the crystal's structure and ground state.", "Learned potentials relaxed some other structures of this formula and put them higher, and DFT didn't calculate them, so one may still be lower."]}, "run_times": {"this_property": ["Our DFT code, r²SCAN single point with Bader charges (7 atoms, 864 k-points): 23 s on 4 vCPUs (AMD EPYC)."]}}